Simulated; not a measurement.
{"formula": "C10H6Cl4O2P2", "space_group": "P2_1", "property": "refractive index and optical absorption", "method": {"name": "r²SCAN+rVV10 by independent particles, moved to HSE06's gap, without excitons, local fields, phonons or spin–orbit coupling", "program": "dft", "known_error": "In our tests on three crystals of molecules or rare-gas atoms the refractive index was 6 to 9% too high, partly because their relaxed cells are denser than the measured ones."}, "notes": ["Local fields, which are strong in a molecule or a molecular ion, would lower the index most along its bonds, and can halve the birefringence, though they hardly changed a carbonate's.", "The onsets rest on HSE06's gap, which is too narrow in such crystals, and leave out excitons, which lower a real edge and so take back much of that error, or reverse it. In our two tests, that gap lay 0.3 and 0.4 eV above the measured edge of absorption.", "The remaining notes are on the crystal's structure and ground state.", "In a crystal of molecules, the gap in r²SCAN+rVV10 was typically 35 to 45% narrower than by G₀W₀ in our tests."], "caution": "Some of these results are doubtful; see the notes after them.", "structure": {"cell": {"a": 8.186, "b": 10.523, "c": 8.583, "beta": 117.07}, "sites": [["C", "2a", 0.0309, 0, 0.4867], ["C", "2a", 0.0595, 0.9866, 0.6596], ["C", "2a", 0.1164, 0.0947, 0.4382], ["C", "2a", 0.16, 0.0775, 0.7793], ["C", "2a", 0.2456, 0.1778, 0.567], ["C", "2a", 0.2509, 0.1749, 0.7363], ["C", "2a", 0.348, 0.2686, 0.8624], ["C", "2a", 0.3707, 0.2634, 0.5473], ["C", "2a", 0.4457, 0.361, 0.8289], ["C", "2a", 0.4633, 0.3538, 0.6745], ["H", "2a", -0.0077, 0.9112, 0.6949], ["H", "2a", 0.0678, 0.4383, 0.6132], ["H", "2a", 0.1712, 0.0779, 0.9101], ["H", "2a", 0.3437, 0.2638, 0.9867], ["H", "2a", 0.4427, 0.9189, 0.3411], ["H", "2a", 0.519, 0.434, 0.924], ["P", "2a", 0.0146, 0.1304, 0.2092], ["P", "2a", 0.4648, 0.2386, 0.3974], ["O", "2a", 0.0737, 0.2467, 0.1551], ["O", "2a", 0.4063, 0.1287, 0.2795], ["Cl", "2a", 0.0183, 0.9681, 0.0862], ["Cl", "2a", 0.2577, 0.6443, 0.86], ["Cl", "2a", 0.2611, 0.7253, 0.4404], ["Cl", "2a", 0.4514, 0.4088, 0.281]], "relaxed_in": "r²SCAN+rVV10", "starting_structure": "a measured one from the Crystallography Open Database"}, "values": {"refractive_index_at_long_wavelengths": 1.85, "electronic_permittivity": 3.42, "refractive_index_at_589_nm": 1.92, "refractive_index_at_589_nm_by_polarisation": {"nearly perpendicular to the bc plane": 1.85, "along b": 1.93, "at 4° from c": 1.98}, "birefringence_at_long_wavelengths": 0.098, "birefringence_at_589_nm": 0.132, "abbe_number": 15, "onset_of_direct_absorption_at_1_per_μm_eV": 3.64, "onset_above_band_gap_eV": 0.02, "onset_of_direct_absorption_at_10_per_μm_eV": 3.65, "direct_absorption_at_589_nm_per_μm": 0, "efficiency_of_an_ideal_solar_cell_0.5_μm_thick_by_direct_absorption_percent": 0.7}, "ground_state": {"method": "r²SCAN+rVV10", "program": "dft", "energy_above_hull_meV_per_atom": 146, "magnetic_order": "none"}, "notes_on_the_results": {"notes": ["Every transition is moved up by 0.68 eV, which makes the least direct gap 3.64 eV, as in HSE06. That is also its band gap, to within 0.02 eV.", "The transition across r²SCAN+rVV10's least direct gap, at Γ, is weak: its Kane energy 2|p|²/m is 0.71 eV, as a mean over polarisations. That is summed over the 2 transitions within about 0.03 eV of the lowest. The first transition at that point whose mean Kane energy is 1 eV or more lies 0.65 eV higher. But absorption is strong just above that gap, so the transition across the least direct gap doesn't describe the edge.", "Some polarisation reaches 1 per μm at 3.64 eV, but from 4.03 to 4.23 eV none does, and only at 4.35 eV do they all. The first polarisation lies at 3° from c and the last along c, 5° apart. In between, the strongest absorption falls back to 0.00 per μm, at 4.16 eV.", "Up to 11 eV, the mean ε₂, smoothed by 0.1 eV, has 7 peaks, of which the lowest in energy and the most prominent are 2.9 at 3.8 eV, 4.3 at 4.4 eV, 2.1 at 5.2 eV and 2.1 at 7.4 eV.", "A weaker band lies below the main absorption, and the onset at 1 per μm may be either's.", "The remaining notes are on the crystal's structure and ground state.", "Its volume ends 5% smaller than in the measured structure from which it began. The calculation leaves out thermal and zero-point expansion."]}, "run_times": {"this_property": ["HSE06 single point with band energies (48 atoms, 20 k-points, bands at 6 k-points): 42 s on 32 vCPUs (Intel Xeon).", "r²SCAN+rVV10 single point with independent-particle optics (48 atoms, 32 k-points, 237 bands, k·p interpolation between the k-points): 36 s on 16 vCPUs (AMD EPYC).", "r²SCAN+rVV10 single point with independent-particle optics (48 atoms, 32 k-points, 1 k-point for the optics, 75 empty bands): 49 s on 16 vCPUs (AMD EPYC).", "Together these used 45 vCPU-minutes."]}}